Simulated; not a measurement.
{"formula": "Nb2CrFe", "space_group": "Fm-3m", "property": "magnetic ordering temperature, exchange couplings and magnons", "method": {"name": "r²SCAN linear response, with a classical Monte Carlo", "program": "The DFT code and UppASD 6.0.2"}, "notes": ["The spins are turned slightly, with all the electrons free to relax, and the energy is mapped on E = −Σ J e·e over pairs of unit vectors, so a positive J favours parallel spins.", "The model leaves out anisotropy, which can hold a collinear order against a small gain.", "The Curie–Weiss temperature is much rougher than an ordering temperature, and can have the wrong sign where couplings compete.", "A coupling's neighbours are the number of such pairs that an atom of its first site has, on average.", "The remaining notes are on the crystal's structure and ground state.", "r²SCAN puts the magnetic metals Cr, Fe and Co too low in energy beside many of their compounds, so one that has been made can seem unstable, most of all where that element is among its competing phases.", "r²SCAN can give a metal moments that are too large, or that the real one lacks, and can choose the wrong order."], "caution": "Some of these results are doubtful; see the notes after them.", "values": {"neel_temperature_K": null, "mean_field_temperature_K": null, "curie_weiss_temperature_K": -44, "model_keeps_the_order": false, "magnon_bandwidth_meV": null, "mean_spins_by_hirshfeld_partitioning_μB": {"Cr": 0.32, "Fe": 1.32}, "chief_couplings": [{"pair": "Cr–Fe", "distance_Å": 3.07, "neighbours": 6, "spins": "33% opposed", "J_meV": 2.0}, {"pair": "Cr–Fe", "distance_Å": 5.32, "neighbours": 8, "spins": "opposed", "J_meV": -1.8}, {"pair": "Cr–Fe", "distance_Å": 9.21, "neighbours": 6, "spins": "33% opposed", "J_meV": -0.26}, {"pair": "Cr–Fe", "distance_Å": 9.21, "neighbours": 24, "spins": "33% opposed", "J_meV": -0.11}, {"pair": "Fe–Fe", "distance_Å": 4.34, "neighbours": 12, "spins": "67% opposed", "J_meV": -5.5}, {"pair": "Fe–Fe", "distance_Å": 6.14, "neighbours": 2, "spins": "parallel", "J_meV": 14.5}, {"pair": "Fe–Fe", "distance_Å": 6.14, "neighbours": 4, "spins": "parallel", "J_meV": 8.1}, {"pair": "Fe–Fe", "distance_Å": 7.52, "neighbours": 8, "spins": "parallel", "J_meV": -1.8}, {"pair": "Fe–Fe", "distance_Å": 7.52, "neighbours": 16, "spins": "opposed", "J_meV": -0.1}]}, "structure": {"cell": {"a": 6.141}, "sites": [["Nb", "8c", 0.25, 0.25, 0.25], ["Cr", "4a", 0, 0, 0], ["Fe", "4b", 0.5, 0.5, 0.5]], "relaxed_in": "r²SCAN", "starting_structure": "a calculated one from the Alexandria database"}, "ground_state": {"method": "r²SCAN", "program": "dft", "energy_above_hull_meV_per_atom": 132, "magnetic_order": "antiferromagnetic"}, "notes_on_the_results": {"notes": ["In this calculation it is a metal. The spins of Cr and Fe are given the atoms' own moments, by Hirshfeld's partitioning, since the DFT code's figure for the moment that turns with each is much smaller, or of the other sign. The magnons depend on that choice, and are rough.", "All of one atom's couplings add up to: Cr +19.6, Fe +88.1 meV. In such a sum each counts as positive where it favours this order. The model fades them out between 12 and 24 Å, and each sum is of the faded ones, though the chief couplings are given whole. Pairs that the crystal's symmetry relates have different couplings in this order, which no Heisenberg model on a rigid lattice would give. The couplings are therefore averaged, and then add up to: Cr +18.3, Fe +111 meV. In the model, parallel spins lie 36 meV per spin above this order, with the structure held.", "In the model this order is stable against every small turn, so no spiral, canting or other order lies lower. That is for the averaged couplings. With those that were calculated, a small turn lowers this order's energy markedly, so a canted state or another order may lie lower.", "In a classical Monte Carlo (UppASD) it orders at 285 K, against 373 K in mean field. Pairs with the small moments of Cr carry 34% of the couplings. Such moments change their size as they turn, which the model leaves out, so the temperatures are rough. Couplings that oppose this order cancel 31% of those that favour it. The Monte Carlo's figure is sensitive to errors in that share.", "Magnons, by UppASD's linear spin-wave theory without anisotropy: their band is 256 meV wide, and long waves travel at 58 km/s. The higher magnons would be broadened by the electrons' spin flips.", "Since the couplings that were calculated leave this order far from stable, neither its ordering temperatures nor its magnons count as values.", "The response is on a k-mesh of 864 points, with a smearing of 0.1 eV.", "A metal's distant couplings converge slowly. In our test on 142 metals of up to 16 atoms, by the force theorem, a k-mesh 1.5 times as fine, with the couplings faded out by 36 Å, changed the mean-field temperature by a median 1%. It changed those stiffnesses and magnon speeds that we would give as values by a median 3%, and one in ten by over 14%, and it reversed the order's stability against small turns in 9 of the metals."]}, "run_times": {"this_property": ["r²SCAN single point (8 atoms, 108 k-points, spin-polarised, light settings): 8 s on 4 vCPUs (AMD EPYC).", "r²SCAN single point with exchange couplings (8 atoms, 864 k-points, spin-polarised): 6.8 min on 8 vCPUs (Intel Xeon).", "UppASD, classical Heisenberg Monte Carlo temperature scan with the model's ground state and spin waves (4 spins and 4,012 couplings per cell, supercells of some thousands of spins): 7.2 min on 4 vCPUs (AMD EPYC).", "Together these used 84 vCPU-minutes."]}}